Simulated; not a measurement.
{"formula": "Co6OF11", "space_group": "P1", "property": "magnetic ordering temperature, exchange couplings and magnons", "method": {"name": "r²SCAN+U (U = 2.3 eV on Co) fit to collinear orders' energies, with a classical Monte Carlo", "program": "The DFT code and UppASD 6.0.2", "known_error": "On oxides and fluorides with a U it was mostly too low, and came within a quarter of the measured ordering temperature for 7 of 9 in our first test but only 1 of 11 in a second, where it gave 0.1 to 2 times the measured one, and it was far too high for a ferromagnetic iodide."}, "notes": ["These values belong to the calculated collinear order, which may well not be the real one, and another order would have others.", "The couplings are from the energies of collinear orders, with the relaxed crystal held. 51 runs were made, in cells of up to 36 atoms. The k-meshes have 24 to 48 points.", "The Curie–Weiss temperature is much rougher than an ordering temperature, and can have the wrong sign where couplings compete.", "A coupling's neighbours are the number of such pairs that an atom of its first site has, on average.", "With a U the couplings and magnons may still be too strong. Classical spins order too low, which can hide that in the temperature.", "An element's sites are numbered as they come in the structure.", "The remaining notes are on the crystal's structure and ground state.", "In our tests on five chlorides and bromides, the gap in r²SCAN with a U was up to 1.5 eV too narrow. We have tested no fluoride, whose gap may be several eV too narrow.", "r²SCAN+U can choose the wrong magnetic order, or give one to a crystal that really has none."], "structure": {"cell": {"a": 4.659, "b": 5.642, "c": 7.865, "alpha": 87.69, "beta": 89.33, "gamma": 89.05}, "sites": [["Co", "1a", 0, 0, 0], ["Co", "1a", 0.0009, 0.3345, 0.6677], ["Co", "1a", 0.029, 0.6471, 0.3236], ["Co", "1a", 0.4855, 0.503, 0.0097], ["Co", "1a", 0.4949, 0.1737, 0.3315], ["Co", "1a", 0.5107, 0.8301, 0.6622], ["O", "1a", 0.2929, 0.4661, 0.2368], ["F", "1a", 0.1916, 0.6385, 0.5639], ["F", "1a", 0.196, 0.9586, 0.2349], ["F", "1a", 0.1977, 0.2958, 0.8977], ["F", "1a", 0.3056, 0.8001, 0.8964], ["F", "1a", 0.3124, 0.1317, 0.5656], ["F", "1a", 0.6932, 0.5335, 0.7737], ["F", "1a", 0.6953, 0.201, 0.1007], ["F", "1a", 0.7159, 0.8629, 0.4258], ["F", "1a", 0.8032, 0.702, 0.1055], ["F", "1a", 0.8006, 0.3778, 0.4361], ["F", "1a", 0.8082, 0.0337, 0.7655]], "relaxed_in": "r²SCAN+U (U = 2.3 eV on Co)", "starting_structure": "a calculated one from the Alexandria database"}, "values": {"curie_temperature_K": null, "mean_field_temperature_K": null, "curie_weiss_temperature_K": -167, "model_keeps_the_order": true, "magnon_bandwidth_meV": 41, "mean_spins_with_what_they_induce_μB": {"Co1": 3.0, "Co2": 3.0, "Co3": 4.0, "Co4": 3.0, "Co5": 3.0, "Co6": 3.0}, "chief_couplings": [{"pair": "Co4–Co5", "distance_Å": 3.08, "neighbours": 1, "spins": "parallel", "J_meV": 5.1}, {"pair": "Co4–Co6", "distance_Å": 3.24, "neighbours": 1, "spins": "parallel", "J_meV": -1.8}, {"pair": "Co3–Co4", "distance_Å": 3.36, "neighbours": 1, "spins": "opposed", "J_meV": -37.4}, {"pair": "Co3–Co4", "distance_Å": 3.68, "neighbours": 1, "spins": "opposed", "J_meV": -2.3}, {"pair": "Co3–Co5", "distance_Å": 3.41, "neighbours": 1, "spins": "opposed", "J_meV": -36.3}, {"pair": "Co3–Co5", "distance_Å": 3.68, "neighbours": 1, "spins": "opposed", "J_meV": -2.3}, {"pair": "Co3–Co5", "distance_Å": 3.71, "neighbours": 1, "spins": "opposed", "J_meV": -3.4}, {"pair": "Co3–Co5", "distance_Å": 3.85, "neighbours": 1, "spins": "opposed", "J_meV": -3.3}, {"pair": "Co2–Co6", "distance_Å": 3.58, "neighbours": 1, "spins": "opposed", "J_meV": -1.3}, {"pair": "Co2–Co6", "distance_Å": 3.68, "neighbours": 1, "spins": "opposed", "J_meV": -2.2}, {"pair": "Co2–Co6", "distance_Å": 3.68, "neighbours": 1, "spins": "opposed", "J_meV": -1.4}, {"pair": "Co2–Co6", "distance_Å": 3.7, "neighbours": 1, "spins": "opposed", "J_meV": -1.5}, {"pair": "Co2–Co5", "distance_Å": 3.62, "neighbours": 1, "spins": "opposed", "J_meV": -1.0}, {"pair": "Co2–Co5", "distance_Å": 3.71, "neighbours": 1, "spins": "opposed", "J_meV": -2.3}, {"pair": "Co1–Co5", "distance_Å": 3.64, "neighbours": 1, "spins": "opposed", "J_meV": -2.5}, {"pair": "Co1–Co5", "distance_Å": 3.67, "neighbours": 1, "spins": "opposed", "J_meV": -1.5}, {"pair": "Co1–Co4", "distance_Å": 3.66, "neighbours": 1, "spins": "opposed", "J_meV": -1.8}, {"pair": "Co1–Co4", "distance_Å": 3.69, "neighbours": 1, "spins": "opposed", "J_meV": -2.8}, {"pair": "Co1–Co4", "distance_Å": 3.72, "neighbours": 1, "spins": "opposed", "J_meV": -2.0}, {"pair": "Co1–Co6", "distance_Å": 3.69, "neighbours": 1, "spins": "opposed", "J_meV": -2.0}, {"pair": "Co1–Co6", "distance_Å": 3.69, "neighbours": 1, "spins": "opposed", "J_meV": -1.7}, {"pair": "Co3–Co6", "distance_Å": 3.69, "neighbours": 1, "spins": "opposed", "J_meV": -2.4}, {"pair": "Co3–Co6", "distance_Å": 3.74, "neighbours": 1, "spins": "opposed", "J_meV": -3.2}, {"pair": "Co2–Co4", "distance_Å": 3.7, "neighbours": 1, "spins": "opposed", "J_meV": -2.7}, {"pair": "Co2–Co4", "distance_Å": 3.73, "neighbours": 1, "spins": "opposed", "J_meV": -2.0}]}, "ground_state": {"method": "r²SCAN+U", "program": "dft", "energy_above_hull_meV_per_atom": 24, "magnetic_order": "ferrimagnetic", "kind_of_order_is_decided_in_this_method": false}, "notes_on_the_results": {"notes": ["They are fitted to E = −Σ J e·e over pairs of unit vectors, so a positive J favours parallel spins. There are 30 couplings, out to 3.8 Å, which take in those of longer bonds. Of the couplings, 5 are too small to tell from none, and taken as none. The fit misses the energies by 0.37 meV per spin, where those energies span 40 meV per spin.", "All of one atom's couplings add up to: Co1 +14.3, Co2 +14.4, Co3 +90.7, Co4 +54.3, Co5 +57.8, Co6 +13.9 meV. In such a sum each counts as positive where it favours this order. In the model, parallel spins lie 40 meV per spin above this order, with the structure held.", "In the model this order is stable against every small turn, so no spiral, canting or other order lies lower.", "In a classical Monte Carlo (UppASD) it orders at 72 K, against 247 K in mean field. Near its ordering temperature its more weakly coupled spins have lost most of their order, which loosens the ties among the rest. So that temperature is from a second Monte Carlo, on a larger sample that is shaped for the stiffness left there. It is only an estimate, and may be the temperature at which the order spreads across one of that sample's layers. In a ferrimagnet the Curie–Weiss temperature describes only the susceptibility far above the transition, and says little about the transition itself. But the spins that order there have next to no net moment, which lies on others that would order lower, so that is no Curie temperature.", "The magnons are from linear spin-wave theory without anisotropy, and the long waves' energy doesn't go as the square of their wavevector, so no stiffness is given for them.", "With the same couplings, quantum spins that all had one S would have mean-field and Curie–Weiss temperatures (S + 1)/S times as large as these classical ones. But the model's moments differ in size, and if the real spins do too, no such factor holds."]}, "run_times": {"this_property": ["r²SCAN+U single point, 51 runs (spin-polarised): from 14 s (18 atoms, 48 k-points) to 63 s (36 atoms, 24 k-points) on 16 vCPUs (AMD EPYC), summing to 31 min.", "UppASD, classical Heisenberg Monte Carlo temperature scan with the model's ground state and spin waves (6 spins and 25 couplings per cell, supercells of some thousands of spins): 34 s on 16 vCPUs (AMD EPYC).", "UppASD, classical Heisenberg Monte Carlo temperature scan on a larger sample (a supercell of some tens of thousands of spins): 4.0 min on 16 vCPUs (AMD EPYC).", "Together these used 9.5 vCPU-hours."]}}